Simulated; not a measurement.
{"formula": "Ca2FeGe2", "space_group": "C2/m", "property": "magnetic ground state among collinear orders", "method": {"name": "r²SCAN", "program": "dft", "known_error": "On metals of V to Ni other than oxides and halides in our tests, it told rightly whether a magnet has a net moment or is an antiferromagnet in 82 of 96, made strong magnets' net moments 14% too large on average, and gave moments to 13 of 22 that have no magnetic order. Its competing phases and elements may have used any of our builds. Put on one zero, their energies agreed within 0.13 meV per atom in nine of ten, but about one magnetic run in fifty ended in another state."}, "notes": ["The moments are spins alone, and a site's is that within a sphere whose radius is about 0.4 of its atom's shortest bond.", "r²SCAN puts the magnetic metals Cr, Fe and Co too low in energy beside many of their compounds, so one that has been made can seem unstable, most of all where that element is among its competing phases.", "Plain r²SCAN's moments in the antiferromagnetic metals that we tested were about right where the measured ones are large, but 1 to 2 μB too high where those are about 2 μB or less. Plain r²SCAN also gives moments, small or large, to many metals that have no magnetic order."], "caution": "Some of these results are doubtful; see the notes after them.", "values": {"magnetic_order": "antiferromagnetic", "kind_of_order_is_decided_in_this_method": true, "net_moment_μB_per_formula_unit": 0.0, "site_moments_μB": {"Fe": [2.84, -2.84]}, "list_of_orders": [{"order": "the ground state's order (spins opposed in half of the Fe–Fe pairs at 3.35 Å, none at 5.31 Å, all at 6.64 Å and all at 6.76 Å)", "energy_meV_per_magnetic_atom": -128}, {"order": "spins opposed in half of the Fe–Fe pairs at 3.35 Å, none at 5.31 Å, none at 6.64 Å and none at 6.76 Å", "energy_meV_per_magnetic_atom": -111}, {"order": "spins opposed in half of the Fe–Fe pairs at 3.35 Å, none at 5.31 Å, all at 6.64 Å and none at 6.76 Å", "energy_meV_per_magnetic_atom": -110}, {"order": "spins opposed in half of the Fe–Fe pairs at 3.35 Å, all at 5.31 Å, none at 6.64 Å and all at 6.76 Å", "energy_meV_per_magnetic_atom": -108}, {"order": "spins opposed in all of the Fe–Fe pairs at 3.35 Å, all at 5.31 Å, all at 6.64 Å and none at 6.76 Å", "energy_meV_per_magnetic_atom": -107}, {"order": "parallel spins", "energy_meV_per_magnetic_atom": 0}]}, "structure": {"cell": {"a": 10.876, "b": 4.371, "c": 10.428, "beta": 119.33}, "sites": [["Ca", "4i", 0.0028, 0, 0.1715], ["Ca", "4i", 0.1834, 0, 0.6039], ["Fe", "4i", 0.2792, 0, 0.133], ["Ge", "4i", 0.3453, 0, 0.9315], ["Ge", "4i", 0.5079, 0, 0.3774]], "relaxed_in": "r²SCAN", "starting_structure": "a calculated one from the Alexandria database"}, "ground_state": {"method": "r²SCAN", "program": "dft", "energy_above_hull_meV_per_atom": 102}, "notes_on_the_results": {"notes": ["By their coarse meshes of k-points, the list's energies can be several meV off.", "Spins are opposed in half of the Fe–Fe pairs at 3.34 Å and in all at 4.37 Å. The spins form alternating (1 1 −2) layers, 3.3 Å apart.", "This is the lowest state found from 14 collinear starts. The list's distances and energies, per Fe, are from rougher runs with fewer k-points, on the structure relaxed from parallel spins. With the two compared states relaxed and with the full k-points, this state lies 121 meV per Fe below parallel spins. The list leaves out further states, from −96 up.", "In its magnetic order, a distortion strains the crystal by up to 0.4% and shifts atoms by up to 0.03 Å, which is averaged out in the structure that is given."]}}